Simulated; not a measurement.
{"title": "On fluorinated α-Al₂O₃(0001), with 15.3 F per nm², Zn(C₂H₅)₂ hands one C₂H₅ to one Al atom, and leaves with one of the surface's halogen atoms", "sort": "barrier of a ligand exchange", "process": "A model of a step in thermal atomic layer etching. Materials and reagents are varied systematically, so this pair needn't be a known or workable etch.", "equation": "F* + Zn(C₂H₅)₂ → C₂H₅* + ZnF(C₂H₅)", "notation": "A star marks what is bound to the surface. Each gas is the one written molecule, though some would condense or form dimers, as those of Al and Ga do strongly.", "surface": "fluorinated α-Al₂O₃(0001), with 15.3 F per nm². The reacting atom is one of the top Al atoms, chosen for its bonds to F. It starts with 3 O and 3 F as neighbours, of which no F is terminal. Only paths that hand the ligand to that atom were searched.", "series": [{"series": "On fluorides and fluorinated surfaces, Zn(C₂H₅)₂ hands one C₂H₅ to a metal atom, and leaves with one of the surface's halogen atoms", "what_changes": "the surface", "here": "fluorinated α-Al₂O₃(0001), with 15.3 F per nm²"}, {"series": "On surfaces of Al₂O₃ that end in a halide, Zn(C₂H₅)₂ hands one C₂H₅ to a metal atom, and leaves with one of the surface's halogen atoms", "what_changes": "the face or the site", "here": "fluorinated α-Al₂O₃(0001), with 15.3 F per nm²"}, {"series": "On fluorinated α-Al₂O₃(0001), with 15.3 F per nm², ZnL₂ hands one L to one Al atom, and leaves with one of the surface's halogen atoms", "what_changes": "the ligand L", "here": "C₂H₅"}], "method": {"slab": "The slab was cut from the bulk crystal, with 4 Al–O₃–Al layers, of which the lowest is held. Each outer Al and its three O were replaced by three F. Its back has the same ending, which is held too. For this record DFT relaxed all but the 28 held atoms of the slab's 126 (Al₄₂O₄₂F₄₂), in a periodic cell of 12.58 by 12.58 Å at 120° (1.37 nm²) that is 25 Å high.", "dft": "Plane-wave PAW DFT, with a cutoff of 570 eV (around which the plane waves fade out), the Γ point alone, Gaussian smearing of 0.02 eV and a dipole correction. Each gas is one molecule in a box, at the same cutoff. Structures were converged on r²SCAN+rVV10's own forces, to 0.03 eV/Å unless a doubt says otherwise, by our optimiser, in which a learned potential only chooses the next point. Each energy is then a single point with a search for lower electronic states, magnetic ones included. The values in HSE06-D3(BJ), rev-vdW-DF2, RPBE and ωB97M-V are such single points on r²SCAN+rVV10's structures, and not those methods' own minima or saddles. RPBE has no dispersion term, so can put a state that dispersion binds, as it does a large adsorbed molecule, far too high.", "search": "Paths were searched with the potential PET-MAD (PET-MAD-S 1.6, learned from r²SCAN without spin), with D3(BJ) added. From 32 choices of reacting atoms it relaxed 224 poses with the bonds half made, tried to climb from 44 of them to saddles, and drove the bonds from 52 other starts, and found 74 paths, repeats included. The choices were of these sorts: Zn goes to a bridging F of the same Al atom; Zn goes to a bridging F that isn't bonded to that Al atom. 3 of the lowest paths were then tried in DFT. The record gives one that runs downhill from the gas if there is one, and otherwise the lowest, preferring those without side reactions. Each saddle has a negative curvature in DFT, and was followed down on both sides. A lower path, or another reaction altogether, may exist. Any barrier between the gas and the path's start wasn't searched for in DFT. Where a path's products lie above its saddle, it was ranked mostly by their energy in the potential. The potential also searched for deeper bound states, from about 30 starts in which the ligand had already passed. In r²SCAN+rVV10, none had a rise to the products over 0.1 eV above the path's largest.", "zero_point_terms": "They are harmonic, from the vibrations of 18 atoms at and around the reacting bonds, with all the others held. None is given for a value whose free molecule isn't wholly among those atoms.", "warnings": "The optimiser's points go through the program's interface for dynamics, which can warn of a trajectory's energy whenever the search jumps to an unrelated structure. A real change of electronic state at a given structure shows against its single point, and is then listed as a doubt."}, "known_errors": ["This sort missed our check against the temperatures at which chlorosilanes begin to exchange Cl for F on fluoride powders, which tests only an order. Over 14 cases, the path's highest point over the free reagent in r²SCAN+rVV10 put 16 of 22 like pairs (73%) in the measured order, where the mark was 75% and chance gives 50%. No other reagent or sort of surface was tested. Si(CH₃)₄, which doesn't react, lay above SiCl₄ on 5 of the 5 fluorides that have both values, where the mark was 5 of 6. No single step's measured barrier was found.", "A search with twice the effort and another seed led DFT to a highest saddle or a product over 0.1 eV lower in 8 of 28 repeated cases (by up to 1.19 eV), and to another sort of outcome in 3. On bare oxides alone, it found a lower one in 4 of 7. A finer k-mesh changed 14 cases' energies by 0.003 eV on average (0.4% of their mean size), and by at most 0.01.", "Molecules and crystals passed our check of the changes between like cases, against measured or tabulated enthalpies, which include the vibrations that these energies lack. r²SCAN+rVV10's mean errors, with their shares of the enthalpies' mean size, were 0.17 eV (5%) for 19 sublimations of halides, 0.10 eV (9%) for 13 gaseous dimers and adducts, 0.31 eV (33%) for 9 gas reactions that each exchange two to four F for Cl (half of it from InF₃ alone) and 0.33 eV (35%) for 4 reactions that form gaseous acetylacetonates. In the first two groups its values mostly lie above the enthalpies. On r²SCAN+rVV10's structures the four shares were 4, 8, 50 and 52% in HSE06-D3(BJ); 11, 10, 39 and 46% in rev-vdW-DF2; 43, 42, 41 and 53% in RPBE; 4, 5, 35 and 24% in ωB97M-V.", "Energies are electronic ones, extrapolated to no smearing, with no zero-point, thermal or entropy terms and no spin–orbit coupling. They hold for this slab and coverage, and the slab's size wasn't varied for this case."], "doubts": ["Its metal atoms are sixfold, under a closed layer of bridging F, so it's probably far less reactive than a rough fluorinated surface."], "reacting_bonds": {"site_and_mechanism": "Zn goes to a bridging F of the same Al atom", "bonds_to_form": ["C135–Al104", "Zn127–F113"], "bonds_to_break": ["Zn127–C135"], "bonds_free_to_break_or_stay": ["F113–Al95", "F113–Al104"]}, "outcome": "Two saddles were found on the path. The step's largest rise is from the path's start to the products apart.", "values": [{"quantity": "barrier", "definition": "The energy of saddle 2 less that of the path's start. It's the path's largest rise from a minimum to a later saddle. Each method takes its own largest such value, among the sound states that it calculated, so in rev-vdW-DF2 and RPBE it's from the path's start to saddle 1.", "eV": {"r²SCAN+rVV10": 1.69, "HSE06-D3(BJ)": 1.81, "rev-vdW-DF2": 1.68, "RPBE": 1.88, "ωB97M-V": 1.65}, "agreement": "The slab's 4 methods with dispersion span 0.16 eV, or 9% of r²SCAN+rVV10's value.", "zero_point_term_to_add_eV": {"r²SCAN+rVV10": -0.05}}, {"quantity": "saddle's energy from the gas", "definition": "The energy of saddle 2 less that of the reactants apart. It's negative where the saddle lies below the gas's level. Each method takes its own largest such value, among the sound states that it calculated, so in rev-vdW-DF2 and RPBE it's from the reactants apart to saddle 1.", "eV": {"r²SCAN+rVV10": 1.28, "HSE06-D3(BJ)": 1.29, "rev-vdW-DF2": 1.33, "RPBE": 2.14, "ωB97M-V": 1.21}, "agreement": "The slab's 4 methods with dispersion agree on the sign, and span 0.12 eV, or 9% of r²SCAN+rVV10's value. RPBE, without dispersion, has the same sign as r²SCAN+rVV10."}, {"quantity": "reverse barrier", "definition": "The energy of saddle 2 less that of the path's end. It's the largest such rise on the way back from the path's end. Each method takes its own largest such value, among the sound states that it calculated, so in rev-vdW-DF2 and RPBE it's from the path's end to saddle 1.", "eV": {"r²SCAN+rVV10": 0.28, "HSE06-D3(BJ)": 0.3, "rev-vdW-DF2": 0.34, "RPBE": 0.58, "ωB97M-V": 0.33}, "agreement": "The slab's 4 methods with dispersion span 0.06 eV, or 21% of r²SCAN+rVV10's value.", "zero_point_term_to_add_eV": {"r²SCAN+rVV10": -0.01}}, {"quantity": "largest rise", "definition": "Each method's own largest rise from one state to a later one, between the reactants and the products, among the states that it calculated. In r²SCAN+rVV10 it's from the path's start to the products apart.", "eV": {"r²SCAN+rVV10": 2.38, "HSE06-D3(BJ)": 2.35, "rev-vdW-DF2": 2.2, "RPBE": 2.2, "ωB97M-V": 2.34}, "agreement": "The slab's 4 methods with dispersion span 0.18 eV, or 8% of r²SCAN+rVV10's value."}, {"quantity": "adsorption energy", "definition": "The energy of the path's start less that of the reactants apart. It's negative where the gas binds, before it reacts. Only places near the reacting sites were searched.", "eV": {"r²SCAN+rVV10": -0.41, "HSE06-D3(BJ)": -0.51, "rev-vdW-DF2": -0.34, "RPBE": 0.26, "ωB97M-V": -0.43}, "agreement": "The slab's 4 methods with dispersion agree on the sign, and span 0.17 eV, or 41% of r²SCAN+rVV10's value. RPBE, without dispersion, has the opposite sign to r²SCAN+rVV10."}, {"quantity": "reaction energy", "definition": "The energy of the products apart less that of the reactants apart. It's negative where the step releases energy. The surface after was relaxed from this path's end, and may not be in its lowest form.", "eV": {"r²SCAN+rVV10": 1.97, "HSE06-D3(BJ)": 1.83, "rev-vdW-DF2": 1.86, "RPBE": 2.2, "ωB97M-V": 1.9}, "agreement": "The slab's 4 methods with dispersion agree on the sign, and span 0.14 eV, or 7% of r²SCAN+rVV10's value. RPBE, without dispersion, has the same sign as r²SCAN+rVV10."}, {"quantity": "reaction energy before anything leaves", "definition": "The energy of the path's end less that of the reactants apart.", "eV": {"r²SCAN+rVV10": 1.0, "HSE06-D3(BJ)": 0.99, "rev-vdW-DF2": 0.99, "RPBE": 1.56, "ωB97M-V": 0.89}, "agreement": "The slab's 4 methods with dispersion agree on the sign, and span 0.11 eV, or 11% of r²SCAN+rVV10's value. RPBE, without dispersion, has the same sign as r²SCAN+rVV10."}, {"quantity": "desorption energy of what leaves", "definition": "The energy of the products apart less that of the path's end. It includes the surface's relaxation afterwards, and no barrier to it was searched for.", "eV": {"r²SCAN+rVV10": 0.97, "HSE06-D3(BJ)": 0.84, "rev-vdW-DF2": 0.87, "RPBE": 0.63, "ωB97M-V": 1.01}, "agreement": "The slab's 4 methods with dispersion agree on the sign, and span 0.17 eV, or 18% of r²SCAN+rVV10's value. RPBE, without dispersion, has the same sign as r²SCAN+rVV10."}], "notes": ["No rate is given, since the barrier or the vibrations that were calculated don't support one."], "states": {"about": "All of these are r²SCAN+rVV10's, unless a key names another method. An atom's number is its place in the cell, and a bonded neighbour is any atom within about 1.3 times the sum of the covalent radii, which at a saddle can be a mere contact. Energies count from the surface before the step, with any arriving gas far away. An imaginary wavenumber is from DFT's curvature along a direction that the optimiser's model gave, so its size is a lower limit. Stiff vibrations are the harmonic ones above 1300 cm⁻¹, of the atoms around the reacting bonds alone. A slab's gap and edges are those of the whole thin slab at its k-points, surface states and underside included, so they aren't the material's own. Where a molecule has no bound empty level, its LUMO is a state of its box. The dipole is the whole cell's, and is positive where its positive end is on top.", "in_order": [{"state": "the surface before the step", "is": "a minimum", "lengths_Å": {"F113–Al95": 1.85, "F113–Al104": 1.76}, "bonded_neighbours_Å": {"Al95": "F110 1.84, F113 1.85, F119 1.85, O81 1.88, O73 1.88, O88 1.88", "Al104": "F113 1.76, F116 1.76, F120 1.76, O79 1.92, O74 1.92, O73 1.92", "F113": "Al104 1.76, Al95 1.85"}, "bader_charges_e": {"Al95": 2.62, "Al104": 2.62, "F113": -0.89}, "gap_eV": {"r²SCAN+rVV10": 7.71, "HSE06-D3(BJ)": 8.7}, "band_edges_from_the_vacuum_eV": {"r²SCAN+rVV10": {"highest_filled": -9.32, "lowest_empty": -1.61}, "HSE06-D3(BJ)": {"highest_filled": -10.19, "lowest_empty": -1.5}}, "dipole_e_Å": -0.04}, {"state": "the arriving gas", "is": "a molecule of ZnC₄H₁₀", "lengths_Å": {"Zn127–C135": 1.93}, "stiff_vibrations_per_cm": [1447, 3005, 3037], "bonded_neighbours_Å": {"Zn127": "C128 1.93, C135 1.93", "C135": "H137 1.10, H138 1.10, C136 1.53, Zn127 1.93"}, "bader_charges_e": {"Zn127": 0.78, "C135": -0.31}, "homo_lumo_gap_eV": {"r²SCAN+rVV10": 5.2, "HSE06-D3(BJ)": 5.56}}, {"state": "the path's start", "is": "a minimum", "energy_eV": -0.41, "lengths_Å": {"C135–Al104": 4.04, "Zn127–F113": 3.18, "Zn127–C135": 1.93, "F113–Al95": 1.85, "F113–Al104": 1.76}, "stiff_vibrations_per_cm": [1449, 2996, 3035], "bonded_neighbours_Å": {"Al95": "F119 1.84, F113 1.85, F110 1.85, O73 1.88, O81 1.88, O88 1.88", "Al104": "F120 1.76, F116 1.76, F113 1.76, O74 1.92, O79 1.92, O73 1.92", "F113": "Al104 1.76, Al95 1.85", "Zn127": "C128 1.93, C135 1.93", "C135": "H138 1.10, H137 1.10, C136 1.53, Zn127 1.93"}, "bader_charges_e": {"Al95": 2.62, "Al104": 2.62, "F113": -0.9, "Zn127": 0.79, "C135": -0.3, "sum over the atoms from the gas": 0.03}, "gap_eV": {"r²SCAN+rVV10": 3.98, "HSE06-D3(BJ)": 4.61}, "dipole_e_Å": -0.06}, {"state": "saddle 1", "is": "a saddle", "energy_eV": 1.27, "lengths_Å": {"C135–Al104": 2.14, "Zn127–F113": 2.3, "Zn127–C135": 2.06, "F113–Al95": 1.95, "F113–Al104": 1.72}, "angles_deg": {"Zn127–C135–Al104": 84, "F113–Al104–C135": 102, "C135–Zn127–F113": 87, "Al95–F113–Zn127": 125, "Al104–F113–Zn127": 87}, "imaginary_wavenumber_per_cm": 41, "stiff_vibrations_per_cm": [1447, 2949, 2973], "bonded_neighbours_Å": {"Al95": "O73 1.78, O81 1.85, O88 1.85, F110 1.90, F119 1.90, F113 1.95", "Al104": "F120 1.69, F116 1.69, F113 1.72, C135 2.14", "F113": "Al104 1.72, Al95 1.95, Zn127 2.30", "Zn127": "C128 1.92, C135 2.06, F113 2.30", "C135": "H137 1.10, H138 1.10, C136 1.55, Zn127 2.06, Al104 2.14"}, "bader_charges_e": {"Al95": 2.62, "Al104": 2.6, "F113": -0.91, "Zn127": 0.92, "C135": -0.7}, "gap_eV": {"r²SCAN+rVV10": 5.72, "HSE06-D3(BJ)": 6.36}, "dipole_e_Å": 1.25, "other_bonds_since_the_reactants": "O73–Al104, O74–Al104 and O79–Al104 parted"}, {"state": "intermediate 1", "is": "a minimum", "energy_eV": 1.26, "lengths_Å": {"C135–Al104": 2.07, "Zn127–F113": 2.28, "Zn127–C135": 2.1, "F113–Al95": 1.97, "F113–Al104": 1.71}, "other_bonds_since_the_reactants": "O73–Al104, O74–Al104 and O79–Al104 parted"}, {"state": "saddle 2", "is": "a saddle", "energy_eV": 1.28, "lengths_Å": {"C135–Al104": 1.99, "Zn127–F113": 2.12, "Zn127–C135": 2.31, "F113–Al95": 2.0, "F113–Al104": 1.74}, "angles_deg": {"Zn127–C135–Al104": 82, "F113–Al104–C135": 103, "C135–Zn127–F113": 82, "Al95–F113–Zn127": 116, "Al104–F113–Zn127": 93}, "imaginary_wavenumber_per_cm": 47, "stiff_vibrations_per_cm": [1432, 2912, 2994], "bonded_neighbours_Å": {"Al95": "O73 1.76, O81 1.84, O88 1.84, F110 1.91, F119 1.94, F113 2.00", "Al104": "F116 1.68, F120 1.68, F113 1.74, C135 1.99", "F113": "Al104 1.74, Al95 2.00, Zn127 2.12", "Zn127": "C128 1.93, C135 2.31, F113 2.12", "C135": "H137 1.10, H138 1.11, C136 1.55, Al104 1.99, Zn127 2.31"}, "bader_charges_e": {"Al95": 2.61, "Al104": 2.58, "F113": -0.9, "Zn127": 0.98, "C135": -0.77}, "gap_eV": {"r²SCAN+rVV10": 5.16, "HSE06-D3(BJ)": 5.99}, "dipole_e_Å": 1.4, "other_bonds_since_the_reactants": "O73–Al104, O74–Al104 and O79–Al104 parted"}, {"state": "the path's end", "is": "a minimum", "energy_eV": 1.0, "lengths_Å": {"C135–Al104": 1.93, "Zn127–F113": 2.06, "Zn127–C135": 3.35, "F113–Al95": 2.11, "F113–Al104": 1.79}, "stiff_vibrations_per_cm": [1439, 3002, 3038], "bonded_neighbours_Å": {"Al95": "O73 1.74, O88 1.85, O81 1.85, F110 1.86, F119 2.06, F113 2.11", "Al104": "F116 1.71, F120 1.71, F113 1.79, C135 1.93", "F113": "Al104 1.79, Al95 2.11, Zn127 2.06", "Zn127": "C128 1.92, F113 2.06, F119 2.16, F109 2.19", "C135": "H137 1.10, H138 1.10, C136 1.54, Al104 1.93"}, "bader_charges_e": {"Al95": 2.61, "Al104": 2.54, "F113": -0.88, "Zn127": 1.05, "C135": -0.73}, "gap_eV": {"r²SCAN+rVV10": 5.37, "HSE06-D3(BJ)": 6.23}, "dipole_e_Å": 1.03, "other_bonds_since_the_reactants": "F109–Zn127 and F119–Zn127 formed, and O73–Al104, O74–Al104 and O79–Al104 parted"}, {"state": "the surface after the step", "is": "a minimum", "lengths_Å": {"C135–Al104": 2.05}, "stiff_vibrations_per_cm": [1313, 1463, 3034, 3168], "bonded_neighbours_Å": {"Al95": "F110 1.84, F119 1.86, O73 1.88, O88 1.90, O81 1.94, C135 2.27", "Al104": "F120 1.77, F116 1.81, O73 1.92, O74 1.93, O79 2.00, C135 2.05", "C135": "H137 1.09, H138 1.10, C136 1.54, Al104 2.05, Al95 2.27"}, "bader_charges_e": {"Al95": 2.59, "Al104": 2.58, "C135": -0.87}, "gap_eV": {"r²SCAN+rVV10": 6.38, "HSE06-D3(BJ)": 7.16}, "band_edges_from_the_vacuum_eV": {"r²SCAN+rVV10": {"highest_filled": -7.73, "lowest_empty": -1.35}, "HSE06-D3(BJ)": {"highest_filled": -8.39, "lowest_empty": -1.23}}, "dipole_e_Å": 0.15, "other_bonds_since_the_reactants": "Al95–C135 formed"}, {"state": "the leaving gas", "is": "a molecule of ZnC₂H₅F", "lengths_Å": {"Zn127–F113": 1.74}, "bonded_neighbours_Å": {"F113": "Zn127 1.74", "Zn127": "F113 1.74, C128 1.90"}, "bader_charges_e": {"F113": -0.73, "Zn127": 0.99}, "homo_lumo_gap_eV": {"r²SCAN+rVV10": 6.21, "HSE06-D3(BJ)": 6.72}}]}, "structures": {"about": "Positions in Å of the reacting groups and the atoms that hold them, with the vacuum along +z. The minima and saddles are r²SCAN+rVV10's. The slab is periodic in its plane, so two bonded atoms may be printed a cell apart.", "the path's start": "O73 1.11 0.96 10.24; O74 0.28 -1.44 10.24; O79 -1.39 0.48 10.24; O81 3.87 1.67 10.24; O88 3.10 -1.07 10.24; Al95 2.70 0.52 11.15; Al104 0.00 0.00 11.48; F109 3.46 -2.71 12.31; F110 2.57 1.95 12.31; F113 1.52 -0.32 12.31; F116 -1.03 -1.15 12.31; F119 4.00 -0.08 12.30; F120 -0.48 1.47 12.30; Zn127 2.35 -0.06 15.37; C128 4.13 -0.80 15.42; C129 5.27 0.22 15.30; H130 4.22 -1.56 14.63; H131 4.24 -1.36 16.36; H132 5.26 0.93 16.13; H133 5.20 0.80 14.38; H134 6.26 -0.26 15.30; C135 0.58 0.70 15.41; C136 0.52 2.23 15.24; H137 0.12 0.42 16.37; H138 -0.04 0.21 14.65; H139 0.98 2.55 14.30; H140 1.04 2.74 16.05; H141 -0.51 2.60 15.23", "saddle 1": "O73 1.16 1.00 10.23; O74 0.28 -1.50 10.23; O79 -1.44 0.50 10.25; O81 3.88 1.68 10.23; O88 3.12 -1.09 10.22; Al95 2.68 0.52 11.02; Al104 -0.03 0.05 12.52; F109 3.47 -2.69 12.32; F110 2.55 1.91 12.32; F113 1.60 -0.45 12.33; F116 -1.15 -1.21 12.38; F119 3.99 -0.08 12.27; F120 -0.43 1.67 12.31; Zn127 1.81 -0.25 14.61; C128 3.54 -0.54 15.38; C129 4.44 0.70 15.38; H130 3.99 -1.35 14.81; H131 3.39 -0.92 16.40; H132 4.01 1.52 15.96; H133 4.63 1.07 14.38; H134 5.41 0.46 15.83; C135 -0.18 0.26 14.64; C136 -0.03 1.64 15.33; H137 -0.28 -0.54 15.39; H138 -1.21 0.23 14.23; H139 0.00 2.44 14.60; H140 0.89 1.71 15.92; H141 -0.85 1.82 16.02", "saddle 2": "O73 1.16 1.01 10.20; O74 0.29 -1.51 10.21; O79 -1.45 0.51 10.21; O81 3.89 1.67 10.23; O88 3.11 -1.09 10.23; Al95 2.66 0.53 10.99; Al104 0.00 0.02 12.89; F109 3.47 -2.68 12.33; F110 2.55 1.89 12.32; F113 1.58 -0.46 12.36; F116 -1.11 -1.16 12.45; F119 3.96 -0.09 12.30; F120 -0.44 1.57 12.39; Zn127 2.37 -0.51 14.32; C128 3.96 -0.89 15.35; C129 4.94 0.28 15.36; H130 4.40 -1.77 14.88; H131 3.65 -1.17 16.36; H132 4.53 1.16 15.86; H133 5.25 0.58 14.36; H134 5.85 0.00 15.91; C135 0.24 0.21 14.86; C136 0.74 1.58 15.38; H137 0.47 -0.60 15.57; H138 -0.86 0.20 14.93; H139 0.44 2.38 14.71; H140 1.83 1.63 15.44; H141 0.35 1.79 16.37", "the path's end": "O73 1.15 1.01 10.19; O74 0.29 -1.51 10.20; O79 -1.46 0.51 10.18; O81 3.89 1.66 10.25; O88 3.10 -1.08 10.27; Al95 2.61 0.54 11.01; Al104 -0.12 0.03 13.13; F109 3.46 -2.65 12.37; F110 2.57 1.88 12.31; F113 1.50 -0.42 12.53; F116 -1.11 -1.15 12.41; F119 3.93 -0.18 12.41; F120 -0.44 1.53 12.38; Zn127 2.80 -1.24 13.90; C128 3.36 -1.59 15.71; C129 4.69 -0.90 16.00; H130 3.44 -2.67 15.81; H131 2.57 -1.25 16.39; H132 4.62 0.19 15.93; H133 5.48 -1.22 15.31; H134 5.03 -1.14 17.02; C135 -0.02 0.15 15.06; C136 0.93 1.27 15.52; H137 0.26 -0.81 15.51; H138 -1.03 0.34 15.43; H139 0.63 2.24 15.13; H140 1.96 1.11 15.19; H141 0.95 1.35 16.61"}, "run_times": ["search for a molecule's low forms with the learned potential OrbMol-v2, 2 runs (9 to 15 atoms): 17 to 43 s each on 8 vCPUs (AMD EPYC, Intel Xeon).", "search for the step's paths with the learned potential PET-MAD and D3(BJ) (141 atoms): 12,092 s on 16 vCPUs (AMD EPYC).", "r²SCAN+rVV10 relaxation, with the learned potential PET-MAD choosing the steps, 10 runs (126 to 141 atoms): 31 to 480 s each on 16 vCPUs (AMD EPYC, Intel Xeon).", "r²SCAN+rVV10 single point, with a search for lower electronic states, 15 runs (126 to 141 atoms): 44 to 194 s each on 16 vCPUs (AMD EPYC, AMD EPYC 9755, Intel Xeon, Intel Xeon 6975P-C, Intel Xeon Platinum 8488C).", "r²SCAN+rVV10 relaxation of a molecule in the DFT code, with the learned potential PET-MAD choosing the steps, 3 runs (9 to 15 atoms): 20 to 74 s each on 8 vCPUs (AMD EPYC, Intel Xeon).", "r²SCAN+rVV10 single point of a molecule in the DFT code, with a search for lower electronic states, 5 runs (9 to 15 atoms): 27 to 86 s each on 8 vCPUs (AMD EPYC, Intel Xeon).", "r²SCAN+rVV10 search for saddles and their ends in the DFT code, with the learned potential PET-MAD choosing the steps (141 atoms): 4,524 s on 16 vCPUs (AMD EPYC).", "rev-vdW-DF2 single point of a molecule in the DFT code, with a search for lower electronic states, 4 runs (9 to 15 atoms): 27 to 61 s each on 8 vCPUs (AMD EPYC, Intel Xeon).", "RPBE single point of a molecule in the DFT code, with a search for lower electronic states, 4 runs (9 to 15 atoms): 18 to 46 s each on 8 vCPUs (AMD EPYC, Intel Xeon).", "HSE06-D3(BJ) single point of a molecule in the DFT code, with a search for lower electronic states, 2 runs (9 to 15 atoms): 75 to 109 s each on 8 vCPUs (Intel Xeon).", "ωB97M-V single point of a molecule in the DFT code, with a search for lower electronic states, 2 runs (9 to 15 atoms): 159 to 236 s each on 8 vCPUs (Intel Xeon).", "rev-vdW-DF2 single point, with a search for lower electronic states, 2 runs (126 to 132 atoms): 33 to 96 s each on 16 vCPUs (AMD EPYC, Intel Xeon).", "RPBE single point, with a search for lower electronic states, 2 runs (126 to 132 atoms): 27 to 40 s each on 16 vCPUs (AMD EPYC, AMD EPYC 9R45).", "HSE06-D3(BJ) single point, with a search for lower electronic states (126 atoms): 12 s on one H200.", "ωB97M-V single point, with a search for lower electronic states (126 atoms): 25 s on one H200.", "rev-vdW-DF2 single points on 5 structures in the DFT code, with a search for lower electronic states (141 atoms): 530 s on 16 vCPUs (Intel Xeon).", "RPBE single points on 5 structures in the DFT code, with a search for lower electronic states (141 atoms): 146 s on 16 vCPUs (AMD EPYC).", "HSE06-D3(BJ) single points on 5 structures in the DFT code, with a search for lower electronic states (141 atoms): 102 s on one H100.", "ωB97M-V single points on 5 structures in the DFT code, with a search for lower electronic states (141 atoms): 144 s on one H100.", "r²SCAN+rVV10 force constants by finite differences in the DFT code, 6 runs (126 to 141 atoms): 875 to 2,871 s each on 16 vCPUs (Intel Xeon).", "r²SCAN+rVV10 force constants by finite differences in the DFT code, 2 runs (9 to 15 atoms): 179 to 302 s each on 8 vCPUs (Intel Xeon).", "search for bound states with the learned potential PET-MAD and D3(BJ) (141 atoms): 301 s on 16 vCPUs (Intel Xeon).", "search for low forms with the learned potential PET-MAD and D3(BJ) (132 atoms): 1,767 s on 16 vCPUs (AMD EPYC).", "HSE06-D3(BJ) single point, with a search for lower electronic states (132 atoms): 433 s on 16 vCPUs (Intel Xeon Platinum 8488C).", "ωB97M-V single point, with a search for lower electronic states (132 atoms): 1,410 s on 16 vCPUs (Intel Xeon).", "r²SCAN+rVV10 relaxation of a molecule in the DFT code, with the learned potential OrbMol-v2 choosing the steps, 2 runs (9 to 15 atoms): 21 s each on 16 vCPUs (AMD EPYC).", "HSE06-D3(BJ) single point of a molecule in the DFT code, with a search for lower electronic states, 2 runs (9 to 15 atoms): 10 to 13 s each on one H200.", "ωB97M-V single point of a molecule in the DFT code, with a search for lower electronic states, 2 runs (9 to 15 atoms): 15 to 20 s each on one H200."]}